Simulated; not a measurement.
{"step": "Pt(cyclo[CCHCHCHCH])* → Pt* + cyclo[CCHCHCHCH]*", "face": "Pt(111)", "about": "Part of a network of reactions for the thermal atomic layer deposition of Pt on itself. The slab was cut from the crystal at rev-vdW-DF2's lattice (a = 3.954 Å), and is 6.8 Å thick, with its lowest 50% of atoms held. In rev-vdW-DF2's tests of this slab with Cl, CO and an adatom, a finer k-mesh than the energies' moved an energy of adsorption by up to 0.02 eV (1.5%), a wider cell (where the site was the same) by 0.03 eV (1.7%), and more held layers by 0.04 eV (2.7%), where the percentages are of those energies' mean size.", "method": "Plane-wave PAW DFT in our DFT code. rev-vdW-DF2 made the structures and vibrations, from starts that learned potentials proposed, and r²SCAN+rVV10, optB88-vdW and RPBE are single points on those structures. optB88-vdW is close kin to rev-vdW-DF2, so their agreement shows little, and RPBE has no dispersion, so it binds large fragments too weakly. A star marks what is adsorbed. Each fragment is alone in its cell on a clean face, where a film that grows is crowded and rough. Energies are electronic, with no zero-point energy unless they say so. The slab is Pt76, with its lowest 38 atoms held, in a cell of 1.29 nm² by 25 Å, with a dipole correction. Its k-mesh is 2×2 shifted for structures and 3×3 shifted for energies, which are extrapolated from a Gaussian smearing of 0.2 eV. Each energy had a search for lower electronic states. rev-vdW-DF2's also tested for a magnet, and the other methods have spin only where it found one. Wavenumbers are with the slab held still, so by the reduced mass the stretch of a bond to one of its atoms is too low, by up to about half where that atom is much the lighter. Reactants and products are each at their lowest found, and apart, from runs that aren't among those timed here. Atoms count as bonded within 1.22 times the sum of their covalent radii plus 0.1 Å, and hollows of different stacking aren't told apart.", "search": "The learned potential PET-MAD began 32 scans, and refined the lowest, which it also tried at 24 other places. Another learned potential climbed from 32 copies of the lowest tops. DFT tried 2 of the lowest paths, and a lower one may exist. Moves between sites and conformers are taken to be faster than the step. One calculator jumped between all these structures, which is the likely cause of any warning on its trajectory's energy.", "known_errors": ["Against 15 barriers of small molecules on Ru, Rh, Ir and NiAl, derived from measurements (three are those of functionals that match molecular beams, one of them RPBE), the mean absolute error was 0.41 eV (46% of the mean size) in rev-vdW-DF2, 0.50 (55%) in r²SCAN+rVV10, 0.35 (39%) in optB88-vdW and 0.16 (18%) in RPBE. On average rev-vdW-DF2 put the 7 from the gas 0.56 eV (77%) too low, the 5 splittings on the surface 0.29 eV (31%) too low and the 3 recombinations 0.28 eV (22%) too high. In rev-vdW-DF2, 29 differences between them of over 0.2 eV (0.87 on average) were 58% off, and 86% had the right sign. So rev-vdW-DF2 missed our pass mark (0.2 eV and 25%, with differences under 50% off and 85% right in sign). RPBE met it. Trends between faces are barely tested. No measured case had a halogen, a precursor or a large ligand, or was on Mo or a silicide.", "In all 26 whole reactions that were checked against tabulated enthalpies (of metal halides, carbonyls and RuO₄), all four methods put the way from the gaseous precursor to the film too far uphill, by a mean 1.6 to 1.9 eV a molecule (47% to 57% of the mean size). Their spread doesn't show this error, and how it's shared among the steps is unknown.", "A random 162 steps were searched again on PET-MAD alone, about three times as hard and from another seed. In rev-vdW-DF2 its top was over 0.1 eV lower (about 14% of a typical barrier) in 24, and that much higher in 11. Only 10 of the lower ones were converged saddles that lead to the products, and those were at most 0.5 eV lower.", "As a test of the program alone, VASP made r²SCAN+rVV10 single points on the same structures for 1099 steps of smaller fragments without spin. Its barriers differed from our DFT code's by a mean 0.004 eV (0.6% of their mean size), and by at most 0.03."], "outcome": "The top is a saddle that was converged on DFT's forces, with a negative curvature along its mode. DFT relaxations from its two sides gave the structures before and after it. Those could stop at 0.05 eV/Å, so either may be a shelf and no true minimum.", "top_above_the_reactants_eV": {"rev-vdW-DF2": 0.96, "r²SCAN+rVV10": 0.98, "optB88-vdW": 0.92, "RPBE": 0.85, "range": "0.13 eV, 14% of their mean size (0.06 eV without RPBE)"}, "reaction_energy_eV": {"rev-vdW-DF2": 0.63, "r²SCAN+rVV10": 0.54, "optB88-vdW": 0.67, "RPBE": 0.65, "range": "0.13 eV, 21% of their mean size (0.13 eV without RPBE)", "signs": "agree"}, "rates": {"about": "By transition-state theory, at kT/h over the highest in free energy of the top and the two sides, with no tunnelling, diffusion or count of equivalent paths. Where two fragments meet, a constant is per site, and is to be multiplied by both coverages. The adsorbate's atoms vibrate harmonically on a rigid slab, with imaginary modes and those under 50 cm⁻¹ raised to that, which understates the entropy of what is loosely bound.", "°C": [200, 300, 400], "forward": {"rev-vdW-DF2_zero_point_change_to_the_top_eV": -0.03, "rev-vdW-DF2_prefactor_over_the_top_at_300_°C_per_s": "9.9e+12", "log10_rate_constant_per_s": {"rev-vdW-DF2": [3.0, 4.8, 6.0], "r²SCAN+rVV10": [2.8, 4.6, 5.9], "optB88-vdW": [3.5, 5.2, 6.4], "RPBE": [4.2, 5.8, 6.9], "range": [1.4, 1.2, 1.0], "range_without_RPBE": [0.7, 0.6, 0.5]}}, "backward": {"rev-vdW-DF2_zero_point_change_to_the_top_eV": -0.01, "rev-vdW-DF2_prefactor_over_the_top_at_300_°C_per_s": "1.3e+13", "log10_rate_constant_per_s": {"rev-vdW-DF2": [9.7, 10.4, 10.8], "r²SCAN+rVV10": [8.6, 9.4, 10.0], "optB88-vdW": [10.6, 11.1, 11.4], "RPBE": [11.0, 11.5, 11.7], "range": [2.4, 2.1, 1.7], "range_without_RPBE": [2.0, 1.7, 1.4]}}}, "in_rev-vdW-DF2": {"apart": {"Pt(cyclo[CCHCHCHCH])*": "Pt to 3 Pt; C to 1 Pt (×5)", "Pt*": "Pt to 3 Pt", "cyclo[CCHCHCHCH]*": "C to 2 Pt; C to 1 Pt (×4)"}, "along_the_path": {"before": {"eV_against_the_top_on_the_structures_mesh": -0.95, "parting_Pt1–C2_Å": 1.94, "bonded": "Pt to 3 Pt; C to 1 Pt (×4)"}, "top": {"eV_against_the_top_on_the_structures_mesh": 0.0, "parting_Pt1–C2_Å": 2.75, "bonded": "Pt to 3 Pt; C to 2 Pt; C to 1 Pt (×2)"}, "after": {"eV_against_the_top_on_the_structures_mesh": -0.01, "parting_Pt1–C2_Å": 3.03, "bonded": "Pt to 3 Pt; C to 2 Pt; C to 1 Pt (×2)"}}, "at_the_top": {"bonds_to_the_slab_Å": {"Pt1–Pt(s)": [2.55, 2.59, 2.62], "C2–Pt(s)": [2.0, 2.48], "C3–Pt(s)": [2.16], "C9–Pt(s)": [2.13]}, "own_bonds_Å": {"C2–C3": 1.47, "C3–C5": 1.46, "C5–C7": 1.37, "C2–C9": 1.48, "C7–C9": 1.47}, "bader_charge_e": -0.07, "bader_charges_e": {"Pt1": -0.04, "C2": -0.13, "C3": -0.07, "C5": -0.02, "C7": -0.03, "C9": -0.08}, "work_function_eV": {"clean": 5.95, "with_it": 5.05}, "d_band_centre_of_the_bonded_atoms_when_clean_eV": -2.18, "largest_move_of_a_slab_atom_Å": 0.18, "wavenumbers_cm-1": "40 76 85 127 130 154 229 271 349 557 596 738 778 787 794 825 902 977 981 1021 1080 1098 1223 1253 1327 1468 2985 3062 3118 3136", "structure_Å": "Pt1 0.00 0.00 1.94; C2 0.04 -2.74 1.67; C3 -0.51 -4.00 2.17; H4 -1.56 -4.12 2.43; C5 0.56 -4.67 2.92; H6 0.44 -5.63 3.42; C7 1.70 -3.92 2.87; H8 2.65 -4.16 3.33; C9 1.46 -2.70 2.09; H10 1.95 -1.76 2.38; Pt(s) -0.78 -1.74 0.14; Pt(s) -1.11 1.21 -0.01; Pt(s) 1.68 0.02 -0.03; Pt(s) -0.43 -4.59 0.09; Pt(s) 1.99 -2.81 0.03"}}, "doubts": ["Some of these results are doubtful; see the notes after them."], "notes_on_the_results": {"doubts": ["Pt(cyclo[CCHCHCHCH])* has a ring that lies on the slab, and holds its Pt by only one carbon, so it's well on the way to splitting.", "On a rigid slab the saddle has no imaginary mode, so its lowest one is left out of the rates."]}, "run_times": ["a search for a fragment's poses with the learned potential PET-MAD (86 atoms): 1,134 s on 16 vCPUs (AMD EPYC).", "a search for a step's saddles with the learned potential PET-MAD (86 atoms): 962 s on 16 vCPUs (Intel Xeon).", "rev-vdW-DF2 search for a saddle and its ends in our DFT code, with the learned potential PET-MAD choosing the steps (86 atoms): 1,234 s on 16 vCPUs (AMD EPYC).", "rev-vdW-DF2 relaxation of a slab in our DFT code (76 atoms): 85 s on 16 vCPUs (Intel Xeon).", "rev-vdW-DF2 single point on a slab in our DFT code, with a search for lower electronic states, 3 runs (76 to 86 atoms): 26 to 482 s each on 16 vCPUs (AMD EPYC).", "r²SCAN+rVV10 single point on a slab in our DFT code, with a search for lower electronic states, 2 runs (76 to 86 atoms): 201 to 1,170 s each on 16 vCPUs (AMD EPYC, Intel Xeon).", "optB88-vdW single point on a slab in our DFT code, with a search for lower electronic states, 2 runs (76 to 86 atoms): 106 to 241 s each on 16 vCPUs (AMD EPYC, Intel Xeon).", "RPBE single point on a slab in our DFT code, with a search for lower electronic states, 2 runs (76 to 86 atoms): 74 to 88 s each on 16 vCPUs (AMD EPYC, Intel Xeon).", "searches for saddles and their ends with a learned potential, and not DFT (86 atoms): 17 s on one shared H100.", "rev-vdW-DF2 force constants of an adsorbate by finite differences in our DFT code, 2 runs (86 atoms): 899 to 1,109 s each on 16 vCPUs (AMD EPYC, Intel Xeon)."]}